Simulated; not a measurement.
{"formula": "Cu2In2Se3S", "space_group": "C2", "property": "surface energy and band edges", "of": {"face": "(0 0 1)", "terminations": ["Cu, with Se at 0.76 Å beneath it as cut", "Se, with In at 0.82 Å beneath it as cut"]}, "method": {"name": "r²SCAN on a slab, with HSE06 for the band edges that are marked so", "program": "dft", "known_error": "In our tests on ten faces, ionisation energies were on average 0.4 eV off in HSE06 and 0.8 in r²SCAN, and up to 1.1 and 1.7 too low (MgO), and seven faces' affinities 0.3 and 0.4 eV off on average, and up to 0.9 and 1.2; the surface energy is untested."}, "notes": ["Those differ slightly, which adds to the error of any difference between the runs, and can by itself fail a check.", "The cut breaks 5.4 Cu–Se (2.43 to 2.44 Å), 2.7 Cu–S (2.27 Å) and 2.7 In–Se (2.62 Å) bonds per nm², for the two new faces together.", "The slab's two sides differ, so its energy and stress are their means, and any pair of numbers is in the order of the terminations.", "The slab is bare and stoichiometric. A learned potential (PET-OMat) chose its cut and starting positions, from which r²SCAN relaxed it, with its middle held. A reconstruction may have been missed.", "The remaining notes are on the crystal's structure and ground state.", "r²SCAN puts Cu's and Ag's filled d levels too high, so such a compound's gap is typically 0.6 to 1.1 eV too narrow, and can close."], "caution": "Some of these results are doubtful; see the notes after them.", "values": {"mean_surface_energy_J_per_m2": 0.45, "ionisation_energy_eV": [5.06, 5.14], "electron_affinity_eV": [4.91, 4.99], "ionisation_energy_hse06_eV": [5.62, 5.67], "electron_affinity_hse06_eV": [4.73, 4.79], "mean_tensile_surface_stress_averaged_over_directions_N_per_m": 0.0, "outer_atoms_move_out_from_slab_middle_A": [{"Cu": -1.1}, {"Se": 0.03}]}, "structure": {"cell": {"a": 12.878, "b": 5.727, "c": 5.736, "beta": 116.42}, "sites": [["Cu", "4c", 0.118, 0, 0.8516], ["In", "4c", 0.1237, 0.4808, 0.3776], ["Se", "2a", 0, 0.7674, 0], ["Se", "4c", 0.2502, 0.2362, 0.2175], ["S", "2b", 0, 0.215, 0.5]], "relaxed_in": "r²SCAN", "starting_structure": "a calculated one, made by putting other elements into a structure from the Materials Project or the Crystallography Open Database and relaxing it with the learned potential PET-OMat", "slab": {"atoms": 32, "thickness_A": 20.5, "surface_cell": {"a": 5.73, "b": 7.05, "gamma": 66.0}}}, "ground_state": {"method": "r²SCAN", "program": "dft", "energy_above_hull_meV_per_atom": 2, "magnetic_order": "none"}, "notes_on_the_results": {"notes": ["Relaxing moves Cu atoms by up to 1.3 Å, so the values are of a face that has rearranged, and may no longer end as it was cut."]}, "run_times": {"this_property": ["The learned potential PET-OMat, first guess at the structure, which DFT may not use (8 atoms): 7 s on 4 vCPUs (AMD EPYC).", "The learned potential PET-OMat, screening and relaxations of candidate slabs, 4 runs (at most 128 atoms): from 37 s (1 face) to 6.2 min (15 faces) on 16 vCPUs, summing to 9.0 min.", "r²SCAN single point, 16 runs: from 25 s (16 atoms, 84 k-points) to 4.7 min (64 atoms, 48 k-points, cell with vacuum) on 16 vCPUs (AMD EPYC), summing to 16 min.", "r²SCAN single point, 7 runs: from 23 s (8 atoms, 140 k-points) to 85 s (24 atoms, 9 k-points, cell with vacuum) on 4 vCPUs, summing to 6.1 min.", "r²SCAN relaxation in a fixed cell, 8 runs (16 k-points, cell with vacuum): from 36 s (24 atoms, 6 steps) to 53 s (32 atoms, 5 steps) on 16 vCPUs (AMD EPYC), summing to 6.0 min.", "r²SCAN single point with band energies, 4 runs (32 atoms, 20 k-points, bands at 29 k-points, cell with vacuum): 69 to 80 s each on 16 vCPUs (AMD EPYC), summing to 5.0 min.", "r²SCAN single point with band energies, 2 runs (8 atoms, bands at 1 k-point): 13 s (75 k-points) and 34 s (5×5×5 k-mesh) on 4 vCPUs.", "HSE06 single point (8 atoms, 75 k-points): 22 s on 16 vCPUs (AMD EPYC).", "HSE06 single point, 5 runs: from 49 s (8 atoms, 75 k-points) to 8.8 min (24 atoms, 9 k-points, cell with vacuum) on 16 vCPUs (AMD EPYC), summing to 33 min.", "HSE06 single point with band energies (8 atoms, 75 k-points, bands at 5 k-points): 47 s on 16 vCPUs (AMD EPYC).", "Together these used 19 vCPU-hours.", "These runs were for 5 cuts of its faces together."]}}